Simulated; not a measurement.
{"formula": "SrSn2F6", "space_group": "C2/c", "property": "spin–orbit splittings at the band edges", "method": {"name": "r²SCAN with spin–orbit coupling", "program": "dft", "known_error": "In our tests on 11 semiconductors with no atom heavier than tellurium, r²SCAN's split-off energies were typically 5% under the measured ones (in Carrier and Wei, arXiv:cond-mat/0403409), while its gaps are usually too narrow, and its spin splittings have had only one test against measurement (Sakano et al., arXiv:1205.3005)."}, "notes": ["The bands, and so the gap, were made self-consistent with spin–orbit coupling, with no atom moved.", "The crystal has an inversion, which with time reversal keeps every level twofold, so no band's spins are split.", "Coordinates of k are in the reciprocal axes of the conventional cell.", "The remaining notes are on the crystal's structure and ground state.", "The gap of a halide in r²SCAN is typically 25 to 35% too narrow, by our tests."], "caution": "The crystal's structure or ground state is in some doubt; see the notes after the results.", "values": {"r²SCAN_gap_without_the_coupling_eV": 3.89, "r²SCAN_gap_with_the_coupling_eV": 3.87, "valence_top_at": "near k = (0, 0.5, 0)", "conduction_bottom_at": "near k = (0.01, 0.65, −0.31)", "valence_spin_splitting_meV": 0, "valence_spin_splitting_coefficient_α_eV_Å": 0, "conduction_spin_splitting_meV": 0, "conduction_spin_splitting_coefficient_α_eV_Å": 0}, "structure": {"cell": {"a": 11.547, "b": 7.908, "c": 7.944, "beta": 124}, "sites": [["Sr", "4e", 0, 0.1356, 0.25], ["Sn", "8f", 0.1671, 0.4114, 0.7657], ["F", "8f", 0.0831, 0.3567, 0.1267], ["F", "8f", 0.1326, 0.0115, 0.5976], ["F", "8f", 0.2048, 0.3942, 0.5327]], "relaxed_in": "r²SCAN", "starting_structure": "a calculated one from the Alexandria database"}, "ground_state": {"method": "r²SCAN", "program": "dft", "energy_above_hull_meV_per_atom": 18, "magnetic_order": "none"}, "notes_on_the_results": {"notes": ["Without the coupling, neither edge is a threefold level that lies clear of the other bands, so no split-off energy is given.", "The remaining notes are on the crystal's structure and ground state.", "The crystal lies 18 meV per atom above another structure of this formula, one built by analogy in space group P-1."]}, "run_times": {"this_property": ["r²SCAN+SOC single point with band energies (18 atoms, 36 k-points, with a search for the band edges over many further k-points): 18 s on 16 vCPUs (AMD EPYC)."]}}